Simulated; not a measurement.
{"formula": "Y2GeTe4", "space_group": "C2/m", "property": "band gap", "method": {"name": "HSE06, without phonons or spin–orbit coupling, but for the values that name the coupling", "program": "dft", "known_error": "In our tests on 150 semiconductors to which it gave 1 to 4 eV, HSE06 missed the measured gap by 0.3 eV on average, and was up to about 1 eV too narrow in ionic ones."}, "notes": ["HSE06's band edges were sought on its k-mesh, at points where the ground state's bands lie at or near their edges, and where its own levels pointed to a narrower gap. So a place that symmetry doesn't fix is usually taken from those bands, and is only rough.", "The change that spin–orbit coupling makes to the gap is from HSE06 made self-consistent with it.", "In our tests on 16 gaps under 4 eV, HSE06 with the coupling was 0.2 eV narrower than measured on average, and it can be 1 eV narrower in an ionic crystal.", "Coordinates of k are in the reciprocal axes of the conventional cell."], "values": {"band_gap_eV": 1.27, "gap_type": "indirect", "valence_top_at": "near k = (0.89, 0.08, 0.02)", "conduction_bottom_at": "zone-boundary point k = (0.5, 0.5, −0.5)", "least_direct_gap_eV": 1.47, "least_direct_gap_at": "Γ", "band_gap_with_spin_orbit_eV": 1.13, "least_direct_gap_with_spin_orbit_eV": 1.27}, "structure": {"cell": {"a": 15.7, "b": 4.319, "c": 7.574, "beta": 117.35}, "sites": [["Y", "4i", 0.2629, 0, 0.2776], ["Ge", "2a", 0, 0, 0], ["Te", "4i", 0.1155, 0, 0.4425], ["Te", "4i", 0.371, 0, 0.0257]], "relaxed_in": "r²SCAN+rVV10", "starting_structure": "a calculated one from the Alexandria database"}, "ground_state": {"method": "r²SCAN+rVV10", "program": "dft", "energy_above_hull_meV_per_atom": 72, "band_gap_eV": 0.96, "band_gap_with_spin_orbit_eV": 0.86, "magnetic_order": "none"}, "run_times": {"this_property": ["HSE06 single point with band energies, 2 runs (7 atoms): 7 s (16 k-points, bands at 1 k-point) and 39 s (80 k-points, bands at 4 k-points) on 16 vCPUs (AMD EPYC).", "HSE06+SOC single point with band energies (7 atoms, 16 k-points, bands at 1 k-point): 82 s on 16 vCPUs (AMD EPYC).", "Together these used 34 vCPU-minutes."]}}